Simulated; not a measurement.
{"formula": "K2ZnGe2O6", "space_group": "C222_1", "property": "piezoelectric response", "method": {"name": "r²SCAN, from the Berry phases and stresses of strained cells, the Born charges and the vibrations at Γ, at 0 K", "program": "dft", "known_error": "In our tests of r²SCAN on three crystals like wurtzite, d₃₃ was 2 to 20% from the measured one, and a soft crystal's coefficients, or those whose electrons' and atoms' parts largely cancel, can be much further off."}, "notes": ["The coefficients are the independent ones of one domain, in Voigt's notation, with x along a and y in the plane of a and b. e is for a held strain, and d for a free crystal. Both change sign in the inverted crystal.", "The remaining notes are on the crystal's structure and ground state.", "The gap in r²SCAN is typically 20 to 30% too narrow, by our tests."], "caution": "Some of these results are doubtful; see the notes after them.", "values": {"largest_longitudinal_e_C_per_m2": null, "largest_longitudinal_d_pC_per_N": null, "largest_shear_d_pC_per_N": null, "size_of_hydrostatic_d_pC_per_N": null, "largest_longitudinal_g_mV_m_per_N": null, "largest_thickness_coupling_k2_percent": null, "largest_shear_thickness_coupling_k2_percent": null, "largest_clamped_film_e31f_C_per_m2": null, "largest_harvesting_figure_GPa": null, "e_C_per_m2": null, "d_pC_per_N": null}, "structure": {"cell": {"a": 6.376, "b": 9.806, "c": 10.825}, "sites": [["K", "8c", 0.111, 0.1739, 0.0764], ["Zn", "4b", 0, 0.7989, 0.25], ["Ge", "8c", 0.1596, 0.4907, 0.8606], ["O", "4a", 0.5057, 0, 0], ["O", "4b", 0, 0.426, 0.25], ["O", "8c", 0.1199, 0.0918, 0.6178], ["O", "8c", 0.2121, 0.3232, 0.8224]], "relaxed_in": "r²SCAN", "starting_structure": "a calculated one from the Materials Project"}, "ground_state": {"method": "r²SCAN", "program": "dft", "energy_above_hull_meV_per_atom": 0, "magnetic_order": "none"}, "notes_on_the_results": {"notes": ["The numbers that follow are only as calculated, and are too unsure to count as results. A small error in the forces would change the coefficients e by more than a quarter, mostly through the vibration at 29 cm⁻¹. That vibration's kinetic energy is 37% O, 30% Ge, 19% K and 14% Zn.", "Piezoelectric stress coefficients, with x along a and y in the plane of a and b: e₁₄ = 0.17, e₂₅ = 0.14 and e₃₆ = 0.31 C/m². Strain coefficients, for a free crystal, as calculated but too unsure to count: d₁₄ = 9.0, d₂₅ = 4.2 and d₃₆ = 17.1 pC/N.", "Elastic constants, with the atoms free and no field: C₁₁ = 52.3, C₁₂ = 30.8, C₁₃ = 36.5, C₂₂ = 94.1, C₂₃ = 35.7, C₃₃ = 122, C₄₄ = 18.4, C₅₅ = 33.8 and C₆₆ = 18.0 GPa.", "The longitudinal e is largest in size along (x, y, z) = (0.58, 0.58, 0.58), at +0.24 C/m². Of that, −0.16 comes from the electrons with the atoms held, and +0.40 from the atoms' shifts.", "A plate's most nearly longitudinal thickness vibration has a coupling k² of up to 0.8%, with the plate's normal along (x, y, z) = (0.65, 0.60, 0.46). Along it, the static permittivity with the cell held is 8.8, and the stiffness against stretching is 78 GPa. A shear thickness vibration's k² is too unsure to count as a result, since a small error in the forces would change it by more than a quarter.", "A clamped film's transverse coefficient e₃₁,f is too unsure to count as a result, since a small error in the forces would change it by more than a quarter.", "The strain coefficients d are too unsure to count one by one, since together they would change by more than a quarter with C₁₁, C₂₂, … C₆₆ each 1 GPa stiffer and the vibrations stiffer by their likely error. Most of that change comes from the vibrations, the lowest of which is at 29 cm⁻¹. So stiffened, the largest longitudinal d would be 3.7 pC/N, a plate's largest voltage coefficient g would be 48.6 mV m/N and the largest shear coefficient would be 8.4 pC/N. The crystal isn't polar, so an equal pressure on all sides gives no polarisation.", "Those oversensitive figures came out as follows: the shear k² 3.4%, e₃₁,f 0.34 C/m², e₃₁,f²/ε 1.2 GPa, the largest longitudinal d 5.8 pC/N, a plate's largest g 69.6 mV m/N and the largest shear coefficient 17.1 pC/N."]}, "run_times": {"this_property": ["r²SCAN DFPT Γ-point phonons, permittivity and Born charges with their ground state (22 atoms, 32 k-points, further k-points of its own for the field's response): 3.9 min on 4 vCPUs (Intel Xeon 6975P-C).", "r²SCAN single point with Berry-phase polarisation (22 atoms, 75 k-points): 25 s on 4 vCPUs (AMD EPYC).", "r²SCAN single point with Berry-phase polarisation, 6 runs (22 atoms, 75 k-points): 8 to 29 s each on 16 vCPUs, summing to 80 s.", "Together these used 38 vCPU-minutes."]}}